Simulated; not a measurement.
{"formula": "KHIBr", "space_group": "Pm", "property": "spin–orbit splittings at the band edges", "method": {"name": "r²SCAN with spin–orbit coupling", "program": "dft", "known_error": "In our tests on 11 semiconductors with no atom heavier than tellurium, r²SCAN's split-off energies were typically 5% under the measured ones (in Carrier and Wei, arXiv:cond-mat/0403409), while its gaps are usually too narrow, and its spin splittings have had only one test against measurement (Sakano et al., arXiv:1205.3005)."}, "notes": ["The bands, and so the gap, were made self-consistent with spin–orbit coupling, with no atom moved.", "Coordinates of k are in the reciprocal axes of the conventional cell.", "The remaining notes are on the crystal's structure and ground state.", "The gap of a halide in r²SCAN+rVV10 is typically 25 to 35% too narrow, by our tests.", "With spin–orbit coupling a gap in r²SCAN+rVV10 is usually too narrow, so it needn't be nearer the real one than the gap without."], "structure": {"cell": {"a": 4.746, "b": 4.624, "c": 6.78, "beta": 100.58}, "sites": [["K", "1a", 0, 0, 0], ["H", "1b", 0.1522, 0.5, 0.5383], ["I", "1b", 0.4515, 0.5, 0.8335], ["Br", "1b", 0.925, 0.5, 0.3499]], "relaxed_in": "r²SCAN+rVV10", "starting_structure": "a calculated one from the Alexandria database"}, "values": {"r²SCAN_gap_without_the_coupling_eV": 4.44, "r²SCAN_gap_with_the_coupling_eV": 4.24, "valence_top_at": "zone-boundary point k = (0, 0.5, 0)", "conduction_bottom_at": "Γ", "valence_spin_splitting_meV": 0, "valence_spin_splitting_coefficient_α_eV_Å": 0.08, "conduction_spin_splitting_meV": 0, "conduction_spin_splitting_coefficient_α_eV_Å": "under 0.05"}, "ground_state": {"method": "r²SCAN+rVV10", "program": "dft", "energy_above_hull_meV_per_atom": 65, "magnetic_order": "none"}, "notes_on_the_results": {"notes": ["Without the coupling, the valence edge at the zone-boundary point k = (0, 0.5, 0) has three levels within 1.07 eV. With it, the second pair of levels there lies 512 meV lower than the first, and the third 1.40 eV lower. The closest fit to one threefold level has a split-off energy of 742 meV. That doesn't count as a value, since levels so far apart may be unrelated, and fit by chance.", "Without the coupling, the conduction edge isn't a threefold level that lies clear of the other bands, so it gets no split-off energy.", "Spins at the valence edge: the band's two branches lie within 1 meV of each other. Near the zone-boundary point k = (0, 0.5, 0) they part by 2αk, with a linear coefficient α of 0.08 eV Å roughly along [3 0 −1] and next to nothing across it. The spins keep mostly to one axis, along [0 1 0]. Their component along it makes up 100% of their squared length, with each direction of k weighted by its splitting squared. Rashba's pattern makes up 55% of the spins' squared length, with the same weights.", "Spins at the conduction edge: the band's two branches lie within 1 meV of each other. Near Γ they have no splitting that is linear in k, or one with a coefficient under 0.05 eV Å. The fit gives about 0.024, which is too small to be resolved here."]}, "run_times": {"this_property": ["r²SCAN single point, 2 runs (4 atoms): 6 s (60 k-points) and 11 s (280 k-points) on 4 vCPUs (Intel Xeon).", "r²SCAN single point with band energies, 2 runs (4 atoms, 60 k-points): 9 s (bands at 34 k-points) and 11 s (bands at 145 k-points) on 4 vCPUs (Intel Xeon).", "r²SCAN+SOC single point with band energies (4 atoms, 60 k-points, with a search for the band edges over many further k-points): 20 s on 16 vCPUs (Intel Xeon).", "Together these used 7.8 vCPU-minutes."]}}